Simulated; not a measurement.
{"formula": "CuI", "space_group": "P4/nmm", "property": "relaxed structure and formation energy", "method": {"name": "r²SCAN+rVV10", "program": "our DFT code", "known_error": "On layered crystals in our tests, it missed measured formation enthalpies by 0.08 eV per atom and volumes by 1.9% on average. Its competing phases and elements may have used any of our builds. Put on one zero, their energies agreed within 0.13 meV per atom in nine of ten, but about one magnetic run in fifty ended in another state."}, "notes": ["A learned potential took the relaxation's first steps, and DFT finished it. No distortion of lower symmetry was looked for, except any that an order of spins or orbitals brings, so the crystal may be unstable against one.", "The values with spin–orbit coupling rest on a further run, with no atom moved. All the others leave it out. In our tests on six compounds, our DFT code and VASP differed by 0.01 eV per atom on average in the coupling's effect on the formation energy.", "The hull is built from a list of measured and predicted phases of these elements, in the same method. Most of those were relaxed by a learned potential and then loosely by DFT, which in a few left the potential's cell as it was.", "In our tests the cohesive energies of 22 transition metals missed by 0.4 eV per atom on average, and a compound carries its elements' errors in proportion.", "The formation energy is relative to fcc Cu and solid I₂.", "r²SCAN binds monovalent Cu in halides too weakly against divalent Cu and the metal, by 0.3 to 0.5 eV for each Cu atom in our tests against measurement. So it makes the real CuCl, CuBr and CuI unstable, and halides with less Cu too stable.", "r²SCAN+rVV10 puts Cu's and Ag's filled d levels too high, so such a compound's gap is typically 1 to 2 eV too narrow, and can close.", "With spin–orbit coupling a gap in r²SCAN+rVV10 is usually too narrow, so it needn't be nearer the real one than the gap without."], "structure": {"origin_choice": 2, "cell": {"a": 4.055, "c": 6.353}, "sites": [["Cu", "2a", 0.75, 0.25, 0], ["I", "2c", 0.25, 0.25, 0.2665]], "relaxed_in": "r²SCAN+rVV10", "before_relaxation": {"source": "a calculated one from the Materials Project", "space_group": "P4/nmm", "origin_choice": 2, "cell": {"a": 4.09, "c": 6.551}, "sites": [["Cu", "2a", 0.75, 0.25, 0], ["I", "2c", 0.25, 0.25, 0.257]]}}, "values": {"formation_energy_eV_per_atom": -0.167, "energy_above_hull_meV_per_atom": 27, "cohesive_energy_eV_per_atom": 2.96, "band_gap_eV": 2.01, "gap_is_direct": true, "least_direct_gap_eV": 2.01, "density_g_per_cm3": 6.06, "volume_Å3_per_atom": 26.11, "magnetic_order": "none", "formation_energy_with_spin_orbit_eV_per_atom": -0.153, "band_gap_with_spin_orbit_eV": 1.82, "least_direct_gap_with_spin_orbit_eV": 1.82, "dimensions_of_bonding": 2, "is_polar": false, "nearest_neighbours_Å": {"Cu–I": 2.64}, "neighbours": {"Cu": "4 I at 2.64 Å and 4 Cu at 2.87 Å [CuI₄ tetrahedron, angles 100 to 114°]", "I": "4 Cu at 2.64 Å"}, "lowest_mixture_of_other_formulas": [{"formula": "Cu4I5", "space_group": "I-4", "share_of_atoms": 0.9, "formation_energy_eV_per_atom": -0.215, "structure_is_from": "OQMD"}, {"formula": "Cu", "share_of_atoms": 0.1}], "energy_above_that_mixture_meV_per_atom": 27}, "measured": ["Measured on CuI (γ, F-43m): band gap 3.1 eV (direct).", "Measured on CuI (zincblende, F-43m): band gap 3.1 eV.", "Measured on CuI (sphalerite, F-43m): band gap 2.95 eV (298 K, direct).", "Measured on CuI (F-43m): band gap 3.0 eV.", "Measured on CuI (F-43m): band gap 3.1 eV (approximate value).", "Measured on CuI (F-43m): band gap 2.95 eV.", "Measured on CuI (F-43m): cohesive energy 125 kcal/mol (thermochemical cycle).", "Measured on CuI (F-43m): cohesive energy 2.66 eV per atom (heats of formation).", "Measured on CuI (F-43m): density 5.62 g/cm³ (288 to 298 K).", "Measured on CuI (marshite, γ, sphalerite type, F-43m): density 5.68 g/cm³.", "Measured on CuI (F-43m): density 5.653 g/cm³ (288 K).", "Measured on CuI (marshite, F-43m): formation enthalpy -67.8 kJ/mol (298 K).", "Measured on CuI (F-43m): formation enthalpy -0.351 eV/atom (298.15 K).", "Measured on CuI (F-43m): volume 27.74 Å³/atom (diffraction).", "Measured on CuI (F-43m): volume 29.08 Å³/atom (diffraction)."], "notes_on_the_results": {"notes": ["Through its 4 I, Cu shares edges with 4 Cu, and corners with 4 Cu (Cu–I–Cu 100°).", "The strongest bonds, judged by their lengths, form layers, and the shortest contact between those is I–I at 4.13 Å.", "Another structure of this formula, one from the Materials Project in space group P3m1, lies 13 meV per atom below the crystal. That structure has a formation energy of −0.180 eV per atom and 26.2 Å³ per atom, and is listed with 12 atoms in its primitive cell. On its own mesh of k-points, that structure's gap is 2.1 eV in r²SCAN+rVV10. The Materials Project or the COD lists a sample in that space group.", "No moments survive from a start with parallel spins.", "The band gap is direct, at Γ."]}, "run_times": {"relaxation_and_ground_state": ["The learned potential PET-MAD, first guess at the structure, which DFT may not use (4 atoms): 19 s on 4 vCPUs (AMD EPYC).", "Our DFT code, r²SCAN+rVV10 single point, 2 runs (4 atoms): 5 s (75 k-points) and 8 s (96 k-points, spin-polarised) on 4 vCPUs (AMD EPYC).", "Our DFT code, r²SCAN+rVV10 relaxation, 2 runs (4 atoms): 10 s (96 k-points, 6 steps) and 11 s (384 k-points, 2 steps) on 4 vCPUs (AMD EPYC).", "Our DFT code, r²SCAN+rVV10 single point with band energies, 2 runs (4 atoms, 96 k-points): 7 s (bands at 13 k-points) and 8 s (bands at 78 k-points) on 4 vCPUs (AMD EPYC).", "Our DFT code, r²SCAN+rVV10+SOC single point with band energies (4 atoms, 75 k-points, bands at 10 k-points): 10 s on 4 vCPUs (AMD EPYC).", "Our DFT code, r²SCAN+rVV10+SOC single point with band energies (4 atoms, 75 k-points, with a search for the band edges over many further k-points): 6 s on 16 vCPUs (AMD EPYC).", "Together these used 6.8 vCPU-minutes."]}}